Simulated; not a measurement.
{"formula": "TeO2", "space_group": "Pbca", "property": "point defect", "of": {"defect": "interstitial Li"}, "method": {"name": "r²SCAN+rVV10 supercell at one k-point, searched from several starting structures in PBEsol, corrected for its size, and set against HSE06's band edges", "program": "VASP 6.6.1, with our DFT code for the band edges and the permittivity, and pydefect 0.10.1 for the correction", "known_error": "This sort of defect wasn't checked systematically, but donors' levels deeper than 0.1 eV were 0.4 eV from measured ones on average, and anion vacancies' 0.6 eV; formation energies were 0.5 eV off for Schottky and Frenkel pairs, nearly all in halides, and a like calculation of neutral oxygen vacancies was 0.8 eV off."}, "notes": ["Charges from +1 to −1 were calculated, in a supercell of 96 atoms whose images lie 11.2 Å apart. There, at one mean-value k-point, away from Γ, VASP relaxed nine defect structures with PBEsol, and then, with r²SCAN+rVV10, the best at each charge that the defect held. A relaxation stops, often at its first step in the second functional, once it is predicted to gain under 4 meV more in the first or 8 meV in the second, and that gain is counted. One that runs out of steps may have up to 50 meV left. The size correction (after Kumagai and Oba) uses a static permittivity of 8 to 23 by axis.", "Only its likeliest places were calculated, so a lower one may have been missed. Only the nearest neighbours are listed, so longer bonds may be left out. HSE06 often makes so wide a gap too narrow, by a few tenths of an eV or, in the widest, by over 2 eV, so levels may lie further from one edge or both than is given, and one just inside the true gap may be missed. The edges' error also passes into the formation energies of charged states, and of those with a shallow or localised carrier.", "The remaining notes are on the crystal's structure and ground state.", "A real form can lie above another if it is made at high pressure or temperature. DFT can also misrank two forms, as r²SCAN puts rutile above anatase, and hcp Co above bcc.", "The gap in r²SCAN+rVV10 is typically 20 to 30% too narrow, by our tests."], "caution": "Some of these results are doubtful; see the notes after them.", "structure": {"cell": {"a": 5.359, "b": 5.61, "c": 12.159}, "sites": [["Te", "8c", 0.0205, 0.123, 0.1177], ["O", "8c", 0.139, 0.1697, 0.9715], ["O", "8c", 0.2137, 0.0808, 0.6666]], "relaxed_in": "r²SCAN+rVV10", "starting_structure": "a measured one from the Crystallography Open Database"}, "values": {"host_band_gap_eV": 3.29, "stable_charges": [1, 0], "further_charges_may_be_stable": true, "transition_levels": [{"charges": "+1/0", "above_valence_band_eV": 2.95, "below_conduction_band_eV": 0.34, "kind": "electron localised at the defect"}], "formation_energy_with_fermi_level_at_valence_band_top_eV": {"+1": -1.23, "0": 1.72}, "formation_energy_with_fermi_level_in_mid_gap_eV": 0.41, "growth_for_these_energies": {"favours_the_defect": "most", "chemical_potentials_from_elements_at_0_K_eV": {"Li": -2.93}, "in_equilibrium_with": ["elemental Te", "solid Li₂Te₂O₅ from the Materials Project"]}, "unpaired_electrons": {"+1": 0, "0": 1}, "capture_of_a_carrier": {"charge_before": 0, "captures": "hole", "zero_phonon_line_eV": 2.95, "relaxation_energy_eV": 1.69, "mean_phonon_energy_meV": 43, "huang_rhys_factor": 39.5, "classical_barrier_to_nonradiative_capture_eV": 0.23, "emission_peak_if_radiative_eV": 1.26, "emission_width_at_300_K_eV": 0.77}}, "ground_state": {"method": "r²SCAN+rVV10", "program": "our DFT code", "energy_above_hull_meV_per_atom": 7, "magnetic_order": "none"}, "notes_on_the_results": {"notes": ["Aligned by the mean electrostatic potential, HSE06's valence-band top lies 0.47 eV below r²SCAN+rVV10's, and its conduction-band bottom 0.28 eV above r²SCAN+rVV10's, whose gap is 2.55 eV with the supercell's settings. These values leave out spin–orbit coupling, which narrows the ground state's gap by 0.07 eV. Unless it is said below, a deep level stays put while those edges move, so its depth changes by that edge's shift.", "At the level (+1/0) the electron is localised on a single Te (one with 4 O neighbours). Its energy is taken from the orbital that it fills, in the distorted cell with that orbital empty, since r²SCAN would spread it out, and moves with the conduction-band bottom from r²SCAN to HSE06.", "At a charge of +1, it has 6 O at 1.99 to 2.21 Å. At a charge of −1, it has 4 O at 1.91 to 1.98 Å, and one Te atom has moved 0.8 Å away from it. At a charge of 0 the defect has the localised electron. 50% of its orbital is on one Te, with 24% in all on two O nearby. The Te's 4 bonds to O, of 1.92 to 2.15 Å, change by between −0.05 and +0.50 Å. Two other bonds of 2.19 to 2.67 Å, each between one O and one Te, shorten by between 0.20 and 0.36 Å.", "From its element at 0 K, whatever else that would form, it costs 2.93 eV less.", "At a charge of 0 the defect can capture a hole from the valence-band top, which frees 2.95 eV. The atoms then move, by 4.0 amu^½ Å in mass-weighted distance, and give 1.69 eV to phonons, so the emission peaks at 1.26 eV. Of that relaxation, 0.23 eV is the correction for the cell's size, mostly for the ions' polarisation beyond it. The motion and its forces are only those within the cell. By the forces that set off that motion, the phonons' mean energy is 43 meV, and so the Huang–Rhys factor is 40. That makes the band 0.63 eV wide at half its height in the cold, and 0.77 eV at 300 K. The two states' parabolas cross 0.23 eV up, which is the classical barrier to capture without light. Any error in HSE06's gap passes into these energies. Stiff modes rule the phonons' mean energy, so the Huang–Rhys factor is a lower bound. In our tests in GaN, this method's emission peaks were 0.15 to 0.9 eV too low.", "At a charge of −1 the defect has more electrons than its kind usually holds. The extra electrons may be trapped on the host's atoms beside it, and no run shows whether they would be lower if trapped far away.", "A charge more negative than 0 would be unusual for this defect, and isn't counted. Whether a charge more negative than 0 is stable isn't known, since that turns on an energy that this method can't give.", "These numbers aren't settled, and are only for information. With the Fermi level at the valence-band top, the formation energy came out at 4.76 eV at a charge of −1. Counted from the valence-band top, the runs put the level (0/−1) at 3.04 eV.", "O₂ is taken as no richer than at 1000 K and 1 bar, and all else is at 0 K. With the Fermi level less than 1.23 eV above the valence-band top its energy is below zero, so it would form until it had pushed the Fermi level back.", "The remaining notes are on the crystal's structure and ground state.", "The crystal lies 7 meV per atom above another structure of this formula, a measured one (COD 1530871) in space group P4_32_12, whose strongest bonds, judged by their lengths, form a three-dimensional network."]}, "run_times": {"this_property": ["Our DFT code, r²SCAN single point, 2 runs (24 atoms): 9 s (24 k-points) and 24 s (100 k-points) on 4 vCPUs (AMD EPYC).", "Our DFT code, r²SCAN single point with band energies (24 atoms, 24 k-points, bands at 70 k-points): 13 s on 16 vCPUs (AMD EPYC).", "Our DFT code, r²SCAN single point with band energies, 2 runs (24 atoms): 12 s (24 k-points, bands at 12 k-points) and 24 s (64 k-points, bands at 4 k-points) on 4 vCPUs (AMD EPYC).", "Our DFT code, HSE06 single point with band energies (24 atoms, 24 k-points, bands at 1 k-point): 91 s on 16 vCPUs (AMD EPYC).", "Our DFT code, r²SCAN DFPT Γ-point phonons, permittivity and Born charges with their ground state (24 atoms, 48 k-points, further k-points of its own for the field's response): 84 s on 16 vCPUs (AMD EPYC).", "pydefect, finite-size charge corrections, 14 runs: 2 to 7 s each on 4 vCPUs (AMD EPYC), summing to 55 s.", "Its runs, timed or not, include those on the perfect crystal, and any on an element, but not those behind its hull of competing phases."]}}